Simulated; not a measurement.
{"formula": "Zr2GeC", "space_group": "P6_3/mmc", "property": "optical response and colour of a metal", "method": {"name": "r²SCAN", "program": "dft", "known_error": "In our tests on 21 metals, its reflectance near 633 nm missed the measured one by 4 percentage points in the median, but by 19 to 28 in copper, TiN and AuAl₂, and in an earlier test by 38 in VN."}, "notes": ["The spectrum is that of independent particles, without local fields or spin–orbit coupling. The free electrons' damping isn't calculated, but taken as 0.1 eV. The transitions between bands are smeared by 0.1 eV, and their lifetimes, which would smooth peaks and dips, are left out.", "A reflectance is a flat surface's at normal incidence, and the colour is that of its mirror reflection in daylight. They and ε are means over polarisations. The film is free-standing and has that mean ε, and the sunlight is AM1.5G. The sphere is far smaller than the wavelength, and a value for a range is a mean over photon energy.", "The lowest plasmon is taken as the first energy at which ε₁ rises through zero with an ε₂ under 2, or under 5 if that zero is sharp. The strongest peak of energy loss can lie far higher. Over 8 eV ε₁ often grazes zero, so the plasmon can be many eV wide, and another zero could have counted. Its energy hasn't been tested against measurement."], "values": {"unscreened_plasma_energy_of_free_electrons_eV": 4.66, "least_unscreened_plasma_energy_over_polarisations_eV": 4.12, "polarisation_of_plasmon_and_onset": "across c", "lowest_plasmon_eV": 18.78, "interband_onset_eV": null, "reflectance_percent": {"450 nm": 50, "550 nm": 52, "633 nm": 51, "650 nm": 51}, "permittivity_at_633_nm": {"ε1": 3.4, "ε2": 21}, "interband_ε2": {"0.5 eV": 35, "0.75 eV": 22, "1 eV": 19, "1.25 eV": 18, "1.5 eV": 19, "2 eV": 20, "3 eV": 13, "5 eV": 8.3}, "colour_CIELAB": {"L*": 77, "a*": 0, "b*": 1, "C*": 1}, "sunlight_absorbed_by_an_opaque_piece_percent": 46, "daylight_through_a_10_nm_film_percent": 23, "width_of_hyperbolic_range_eV": 0.0, "absorption_of_a_small_sphere_in_water_um2_per_um3": {"400 to 700 nm": 14, "700 to 1350 nm": 6.3}, "mean_interband_ε2_from_800_to_2500_nm": 21}, "structure": {"cell": {"a": 3.343, "c": 13.69}, "sites": [["Zr", "4f", "1/3", "2/3", 0.593], ["Ge", "2c", "1/3", "2/3", 0.25], ["C", "2a", 0, 0, 0]], "relaxed_in": "r²SCAN", "starting_structure": "a calculated one from the Open Quantum Materials Database"}, "ground_state": {"method": "r²SCAN", "program": "dft", "energy_above_hull_meV_per_atom": 43, "magnetic_order": "none"}, "notes_on_the_results": {"notes": ["The free electrons' plasma energy is 4.66 eV (4.9 across c and 4.1 along c). The plasmon is given for light polarised across c, where the crystal conducts best. That polarisation's ε₁ first rises through zero at 1.20 eV, but with an ε₂ of 24 that is too damped to count as a plasmon. The lowest zero that is sharp, or has little loss, is the plasmon at 18.78 eV.", "Up to 8 eV, the mean ε₂ of the transitions between bands has a local peak of 10 at 5.8 eV. For light polarised across c, the ε₂ of the transitions between bands is already over 1 at 0.3 eV, the lowest energy that is looked at, so no onset is given. A clear window, in which it stays under 1 just above the plasmon, is looked for only where the plasmon lies under 5 eV.", "At 633 nm, by axis, ε is 0.44 + 24i across c and 9.2 + 14i along c. Depending on the polarisation, it reflects 56% across c and 42% along c, a contrast of 14 points.", "The absorption of a small sphere of it in water has no strong, clear peak between 0.5 and 5 eV, but rises to 56 μm² per μm³ by 5 eV. The sphere's plasmon needs ε₁ near −3.5 and a small ε₂.", "From 2.02 eV to 4.33 eV, ε₁ is negative for one polarisation and positive for another, and that is the widest of several such stretches. But to count as hyperbolic it has to be larger in size than ε₂ in both, and no such range is 0.05 eV wide. Within that stretch it comes nearest at 2.68 eV, where ε is −3.5 + 16i across c and 6.6 + 15i along c."]}, "run_times": {"this_property": ["r²SCAN single point with independent-particle optics (8 atoms, 676 k-points, 104 bands, k·p interpolation between the k-points): 69 s on 4 vCPUs (AMD EPYC)."]}}